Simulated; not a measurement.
{"formula": "HfAgAu", "space_group": "P4/mmm", "property": "orbital make-up of the electronic states", "method": {"name": "r²SCAN, with Löwdin's projections of the states", "program": "our DFT code", "known_error": "In our tests on 61 crystals, our DFT code and VASP agreed within 0.05 eV on a centre and 1 point on a share nine times in ten, but another choice of orbitals often changes a share by 10 to 60% of itself, and typically moves a centre by 0.1 eV, or by 0.3 for an early metal's d and 0.7 for a metal's p."}, "notes": ["Our DFT code projects the states on free atoms' orbitals, made orthogonal by Löwdin's method, and our own script averages over energy, so counts and shares are approximate.", "The values leave out spin–orbit coupling."], "caution": "The crystal's structure or ground state is in some doubt; see the notes after the results.", "structure": {"cell": {"a": 3.535, "c": 8.809}, "sites": [["Hf", "1a", 0, 0, 0], ["Hf", "1d", 0.5, 0.5, 0.5], ["Ag", "2g", 0, 0, 0.331], ["Au", "2h", 0.5, 0.5, 0.1695]], "relaxed_in": "r²SCAN", "starting_structure": "a calculated one from the Open Quantum Materials Database"}, "values": {"filled_shells": null, "shares_at_the_fermi_level_percent": null}, "ground_state": {"method": "r²SCAN", "program": "our DFT code", "energy_above_hull_meV_per_atom": 82, "magnetic_order": "ferrimagnetic", "kind_of_order_is_decided_in_this_method": false}, "notes_on_the_results": {"notes": ["A run for this analysis departs from the ground state's: a moment differs by 0.21 μB. So one of the two isn't converged, or they are in different states. For that reason its figures, which follow, don't count as the crystal's values. Filled states per atom, of the shells that this analysis covers, with their centre, and in brackets their mean energies around the 10% and the 90% mark: Hf 5d, 3.2 electrons at −3.05 eV (−6.90 to −0.40); Ag 4d, 9.7 electrons at −5.89 eV (−7.01 to −4.55); Au 5d, 9.5 electrons at −5.74 eV (−7.06 to −4.36). Energies are from the Fermi level, and states are counted down to −12 eV, or −17 for Hf 5d. A shell may have gaps between its marks, and a little weight in a distant band can pull either one far out.", "A run for this analysis departs from the ground state's: a moment differs by 0.21 μB. So one of the two isn't converged, or they are in different states. For that reason its figures, which follow, don't count as the crystal's values. States at the Fermi level, per eV and per atom of each element: Hf 5d 0.724, Ag 4d 0.042 and Au 5d 0.075. So the states there are 76% Hf 5d, 4% Ag 4d, 8% Au 5d and 12% in other orbitals. All the states, of both spins, per eV and atom: 0.317 at the Fermi level. Below it they average 0.426 over 0.3 eV and 0.337 over 1.5 eV, and above it 0.469 and 0.804. Within 1.5 eV of the Fermi level, and averaged over about 0.1 eV, that density is highest (1.30) at +1.20 eV. It is lowest (0.22) at −0.45 eV.", "The remaining notes are on the crystal's structure and ground state.", "The magnetic order is undecided, since the lowest states are too close to rank with confidence. DFT often gives a metal weak moments that the real one lacks, so this one's may not be real."]}, "run_times": {"this_property": ["Our DFT code, r²SCAN single point with density of states, 2 runs (12 atoms, 1,444-point k-mesh for the density of states, spin-polarised): 5.9 min (675 k-points) and 14 min (300 k-points) on 16 vCPUs (Intel Xeon).", "Our DFT code, r²SCAN single point with density of states (12 atoms, 675 k-points, 1,444-point k-mesh for the density of states, spin-polarised): 4.3 min on 32 vCPUs (Intel Xeon).", "Together these used 7.6 vCPU-hours."]}}